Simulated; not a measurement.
{"formula": "K3HoAc2Se6", "space_group": "C2/m", "property": "band gap", "method": {"name": "HSE06, without phonons or spin–orbit coupling, but for the values that name the coupling", "program": "our DFT code", "known_error": "In our tests on six semiconductors with 4f electrons in the core, HSE06's gap was narrower than the measured one, mostly an edge of absorption, by 0.35 eV on average and by up to 0.6."}, "notes": ["Real 4f levels can lie within the gap, and absorb light below it.", "Coordinates of k are in the reciprocal axes of the conventional cell.", "The remaining notes are on the crystal's structure and ground state.", "Ho is calculated as trivalent, with its 4f electrons held in the core, so their moment and levels are left out. Its PAW file is pslibrary's, regenerated with an added f projector that was set by agreement with VASP.", "The ground state's values with spin–orbit coupling are our DFT code's without it, plus the changes that VASP finds in r²SCAN, since our DFT code can't add it with our PAW files that hold 4f electrons in the core."], "caution": "The crystal's structure or ground state is in some doubt; see the notes after the results.", "values": {"band_gap_eV": 3.12, "gap_type": "indirect", "valence_top_at": "Γ", "conduction_bottom_at": "zone-boundary point k = (0, 1, 0)", "least_direct_gap_eV": 3.35, "least_direct_gap_at": "zone-boundary point k = (0.5, 0.5, −0.5)", "band_gap_with_spin_orbit_eV": 2.95, "least_direct_gap_with_spin_orbit_eV": 3.3}, "structure": {"cell": {"a": 7.656, "b": 13.263, "c": 7.992, "beta": 108.71}, "sites": [["K", "2a", 0, 0, 0], ["K", "4g", 0, 0.3312, 0], ["Ho", "2d", 0, 0.5, 0.5], ["Ac", "4h", 0, 0.1664, 0.5], ["Se", "4i", 0.2598, 0, 0.7159], ["Se", "8j", 0.2286, 0.3435, 0.7164]], "relaxed_in": "r²SCAN+rVV10", "starting_structure": "a calculated one from the Alexandria database"}, "ground_state": {"method": "r²SCAN+rVV10", "program": "our DFT code", "energy_above_hull_meV_per_atom": 17, "band_gap_eV": 2.65, "band_gap_with_spin_orbit_eV": 2.49, "magnetic_order_without_4f_moments": "none"}, "notes_on_the_results": {"notes": ["The gap with spin–orbit coupling is HSE06's, less the 0.17 eV that the coupling takes from the gap in VASP's r²SCAN on this structure. That is only an estimate, and may be too wide, since VASP's band edges weren't searched for. The least direct gap with it is estimated in the same way. The coupling can't be added in our DFT code, since our PAW files with 4f electrons in the core are only scalar-relativistic.", "The remaining notes are on the crystal's structure and ground state.", "The ground state's band edges weren't searched for again with spin–orbit coupling, so its gap with that may be too wide."]}, "run_times": {"this_property": ["Our DFT code, HSE06 single point with band energies (12 atoms, 3×3×3 k-mesh, bands at 5 k-points): 3.5 min on 32 vCPUs (Intel Xeon)."]}}